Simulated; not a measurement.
{"formula": "CoRh4Ge2", "space_group": "R-3m", "property": "Bader charges", "method": {"name": "r²SCAN, with Bader's analysis of the density", "program": "our DFT code", "known_error": "In our tests on over 100 crystals, our DFT code's and VASP's mean charges of an element differed by 0.01 e in the median, and by about 0.3 e at most, in perchlorates, where our DFT code's match a calculation with all the electrons."}, "notes": ["Sites are numbered by element in the order of the structure's list, and are given only where an element's atoms differ by 0.05 e or more.", "A Bader charge is not an oxidation state: in a salt it's usually smaller, and in an alloy it also counts how the atoms share the space.", "Our own script averages the atoms' charges, and gives any maximum of the density on a bond between two like atoms of a non-metal or metalloid to those atoms.", "Electrons between the atoms, as in an electride, count as an atom's unless the density has a maximum there.", "The remaining notes are on the crystal's structure and ground state.", "r²SCAN puts the magnetic metals Cr, Fe and Co too low in energy beside many of their compounds, so one that has been made can seem unstable, most of all where that element is among its competing phases.", "r²SCAN can give a metal moments that are too large, or that the real one lacks, and can choose the wrong order."], "values": {"mean_charges_e": {"Co": 0.47, "Rh": -0.36, "Ge": 0.48}, "charges_of_unlike_sites_e": {"Rh1": -0.31, "Rh2": -0.41}, "mean_basin_volumes_Å3": {"Co": 9.6, "Rh": 16.4, "Ge": 12.2}}, "structure": {"cell": {"a": 4.12, "c": 20.292}, "sites": [["Co", "3a", 0, 0, 0], ["Rh", "6c", 0, 0, 0.1253], ["Rh", "6c", 0, 0, 0.3751], ["Ge", "6c", 0, 0, 0.2473]], "relaxed_in": "r²SCAN", "starting_structure": "a calculated one from the Alexandria database"}, "ground_state": {"method": "r²SCAN", "program": "our DFT code", "energy_above_hull_meV_per_atom": 39, "magnetic_order": "antiferromagnetic"}, "run_times": {"this_property": ["Our DFT code, r²SCAN single point with Bader charges (14 atoms, 432 k-points, spin-polarised): 48 s on 16 vCPUs (Intel Xeon)."]}}